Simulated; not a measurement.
{"material": "amorphous BaMgO₂ on GaN", "family": "amorphous insulators on GaN and silicon carbide", "design": {"channel": "GaN", "host": "Mg", "guest": "Ba", "share": 0.5, "nitrogen": 0}, "what": "one cell of amorphous BaMgO₂", "formula": "Ba27Mg27O54", "method": "Quenched from the melt with the learned potential PET-MAD, which also gave the vibrations, and relaxed with its cell in r²SCAN (our DFT code). The gap with vibrations is from one snapshot, so its difference from the gap at rest is noisy. A gap is at Γ. It passes over one filled level for every 20 anions, and up to as many empty ones that are spread over fewer than ten atoms. The optical permittivity is from r²SCAN in VASP.", "check_against_measurements": {"summary": "Barriers for holes were compared with 18 photoemission values from three groups, mostly of simple oxides on GaN. A change of insulator within one group's values was 0.63 eV off, against 1.03 eV for predicting no change, but among the metal oxides alone it was hardly better than predicting no change. Barriers for electrons failed the same check (1.6 eV off, no better than no change), and oxynitrides, the interface's own dipole and the other properties are unchecked.", "properties": {"barrier for holes": {"bar": "missed, with an error in a change of 0.63 eV, where 0.5 was allowed and predicting no change gives 1.03", "least_change_taken_as_resolved": "0.65 eV"}}, "failed": {"barrier for electrons": "an error in a change of 1.63 eV, against a bar of 0.50 and 1.60 for predicting no change"}}, "known_limit": "Against 12 measured cases on GaN and SiC, ten of this method's conduction edges were within about 0.8 eV, as often high as low. MgO's was about 3 eV too low, and that of an oxide of Al and Ti 1.5 eV too high. So a change in the barrier for electrons between insulators was no better than predicting none.", "caveats": ["By our own rule, a cell is partly crystallised if its cations' strongest Bragg peak is over half a perfect crystal's. Glassy ones have 0.15 to 0.4 of it, and some lie between.", "The hybrid's gaps of these glasses can miss those of real films by about 2 eV either way. Silica's is 9.9 eV against a measured 8.9 (Afanas'ev and Stesmans, 2000), and MgO's barriers on GaN are 2.3 eV for holes and 0.1 for electrons, against a measured 1.2 and 2.8 (Supardan and colleagues, 2019)."], "quench_ps": 13.8, "partly_crystallised": false, "density_g_cm3": 4.345, "optical_permittivity_zz": 3.239, "gap_ev": {"r2scan": 2.791, "hse06": 3.69, "dielectric_dependent_pbe0": 4.903, "dielectric_dependent_pbe0_with_vibrations": 4.71}, "cations": {"Ba": {"anions_around": 5.074, "median_bond_angstrom": 2.692}, "Mg": {"anions_around": 4.0, "median_bond_angstrom": 1.976}}, "largest_force_left_ev_angstrom": 0.013, "structure_from_learned_potential": {"lattice_angstrom": [[12.623, 0.0, 0.0], [0.0, 12.623, 0.0], [0.0, 0.0, 12.623]], "sites_fractional": [["Mg", 0.4449, 0.5744, 0.3983], ["O", 0.0292, 0.0791, 0.6764], ["O", 0.0701, 0.6119, 0.0435], ["Ba", 0.8459, 0.2686, 0.2555], ["Ba", 0.2333, 0.6275, 0.5519], ["Mg", 0.1875, 0.5939, 0.2563], ["O", 0.126, 0.5725, 0.7827], ["Ba", 0.5134, 0.3377, 0.2553], ["Ba", 0.9955, 0.1758, 0.5069], ["Mg", 0.1825, 0.5074, 0.9988], ["Ba", 0.5613, 0.2853, 0.5303], ["O", 0.2942, 0.5728, 0.3657], ["Mg", 0.0314, 0.4266, 0.8215], ["Ba", 0.2857, 0.1309, 0.9925], ["Ba", 0.164, 0.7997, 0.0482], ["Ba", 0.9657, 0.0211, 0.0013], ["Mg", 0.0958, 0.1861, 0.769], ["Mg", 0.08, 0.3808, 0.2939], ["Ba", 0.5921, 0.1301, 0.0483], ["O", 0.8536, 0.1096, 0.395], ["Mg", 0.9655, 0.5273, 0.4205], ["O", 0.8477, 0.5619, 0.1099], ["O", 0.097, 0.067, 0.3423], ["Ba", 0.6639, 0.6341, 0.1303], ["O", 0.2267, 0.3297, 0.3211], ["O", 0.9595, 0.1268, 0.1648], ["Ba", 0.2671, 0.3854, 0.7549], ["O", 0.6809, 0.9455, 0.0527], ["O", 0.8792, 0.6802, 0.7073], ["O", 0.9032, 0.9056, 0.2564], ["O", 0.7901, 0.83, 0.5692], ["O", 0.0451, 0.5396, 0.2874], ["Mg", 0.5846, 0.8787, 0.1545], ["O", 0.5255, 0.1677, 0.6853], ["Ba", 0.6638, 0.6864, 0.429], ["O", 0.8208, 0.0043, 0.8344], ["Mg", 0.0595, 0.2821, 0.0319], ["O", 0.6766, 0.274, 0.1595], ["O", 0.4474, 0.7189, 0.4746], ["Ba", 0.2705, 0.9362, 0.7459], ["O", 0.6815, 0.2275, 0.9008], ["Mg", 0.5861, 0.2687, 0.7894], ["O", 0.2506, 0.1638, 0.7745], ["Mg", 0.2606, 0.3399, 0.1672], ["Ba", 0.9092, 0.646, 0.9271], ["Mg", 0.7321, 0.7441, 0.6954], ["O", 0.5601, 0.9624, 0.4835], ["Mg", 0.4752, 0.7047, 0.6305], ["O", 0.1836, 0.7523, 0.2479], ["Ba", 0.4095, 0.5805, 0.109], ["O", 0.0078, 0.5476, 0.5681], ["O", 0.8804, 0.4517, 0.8432], ["Ba", 0.8142, 0.4822, 0.6636], ["O", 0.6227, 0.6492, 0.6407], ["O", 0.1756, 0.2244, 0.1188], ["Mg", 0.4772, 0.0327, 0.3699], ["O", 0.3731, 0.6142, 0.7049], ["Mg", 0.2976, 0.424, 0.4205], ["O", 0.5559, 0.4864, 0.9975], ["O", 0.3268, 0.5197, 0.9243], ["O", 0.0146, 0.1893, 0.9073], ["O", 0.4258, 0.0228, 0.8579], ["Ba", 0.8476, 0.1993, 0.7973], ["O", 0.1568, 0.9963, 0.0774], ["O", 0.3961, 0.3106, 0.0967], ["O", 0.6474, 0.3778, 0.7006], ["Mg", 0.9068, 0.7203, 0.5452], ["O", 0.1257, 0.3833, 0.9328], ["Ba", 0.3865, 0.8034, 0.2763], ["Ba", 0.7413, 0.9465, 0.4024], ["Ba", 0.1364, 0.8776, 0.399], ["Mg", 0.7963, 0.8843, 0.143], ["O", 0.3341, 0.9516, 0.4231], ["O", 0.4879, 0.7702, 0.0965], ["Ba", 0.5987, 0.9819, 0.691], ["Mg", 0.0736, 0.4087, 0.5685], ["O", 0.4352, 0.8533, 0.6647], ["Ba", 0.4789, 0.8313, 0.9041], ["O", 0.0474, 0.3253, 0.6976], ["Ba", 0.5397, 0.5257, 0.7884], ["O", 0.9938, 0.3697, 0.4303], ["O", 0.5012, 0.9734, 0.2338], ["O", 0.4548, 0.1825, 0.3847], ["Ba", 0.9368, 0.7128, 0.236], ["Mg", 0.1152, 0.1034, 0.1855], ["O", 0.5452, 0.584, 0.2824], ["Ba", 0.7413, 0.3913, 0.0024], ["O", 0.6732, 0.8107, 0.8217], ["O", 0.9977, 0.3597, 0.1568], ["Mg", 0.9476, 0.0439, 0.291], ["O", 0.8677, 0.8261, 0.0171], ["O", 0.4423, 0.3016, 0.8454], ["Mg", 0.9924, 0.5083, 0.133], ["O", 0.2738, 0.7823, 0.877], ["Mg", 0.2725, 0.6351, 0.8245], ["Mg", 0.0314, 0.6442, 0.6857], ["Mg", 0.4055, 0.159, 0.7812], ["O", 0.4514, 0.4275, 0.4454], ["Ba", 0.9342, 0.9126, 0.7019], ["Mg", 0.7548, 0.8947, 0.9225], ["Ba", 0.2708, 0.1631, 0.4314], ["O", 0.0569, 0.7689, 0.582], ["O", 0.2239, 0.4209, 0.5538], ["O", 0.8619, 0.6426, 0.4181], ["Mg", 0.4368, 0.876, 0.513], ["O", 0.6988, 0.8037, 0.2367], ["O", 0.2329, 0.4918, 0.1461], ["Mg", 0.4309, 0.3896, 0.9702]]}, "structure_after_r2scan": {"lattice_angstrom": [[12.555, 0.459, 0.029], [0.459, 13.008, -0.101], [0.029, -0.101, 12.251]], "sites_fractional": [["Mg", 0.4298, 0.578, 0.398], ["O", 0.0555, 0.0503, 0.6928], ["O", 0.1132, 0.5908, 0.0896], ["Ba", 0.8582, 0.2908, 0.2659], ["Ba", 0.2097, 0.6509, 0.5272], ["Mg", 0.1848, 0.5941, 0.2435], ["O", 0.092, 0.6998, 0.7997], ["Ba", 0.5083, 0.3907, 0.2369], ["Ba", 0.9835, 0.1654, 0.5203], ["Mg", 0.1974, 0.4901, 0.9981], ["Ba", 0.5619, 0.2744, 0.524], ["O", 0.2829, 0.552, 0.3616], ["Mg", 0.9937, 0.3627, 0.8332], ["Ba", 0.3446, 0.0609, 0.0716], ["Ba", 0.1345, 0.7948, 0.0447], ["Ba", 0.9852, 0.0374, 0.992], ["Mg", 0.1002, 0.1758, 0.7635], ["Mg", 0.0955, 0.3773, 0.3061], ["Ba", 0.6211, 0.148, 0.0835], ["O", 0.8339, 0.121, 0.3972], ["Mg", 0.9706, 0.5201, 0.4398], ["O", 0.8647, 0.5761, 0.1168], ["O", 0.0791, 0.0964, 0.3505], ["Ba", 0.6621, 0.6303, 0.1347], ["O", 0.2437, 0.3203, 0.3122], ["O", 0.9521, 0.1368, 0.1584], ["Ba", 0.253, 0.3763, 0.7595], ["O", 0.7094, 0.9585, 0.0627], ["O", 0.861, 0.6739, 0.7016], ["O", 0.9189, 0.9125, 0.2626], ["O", 0.7604, 0.8323, 0.5679], ["O", 0.0522, 0.5358, 0.3037], ["Mg", 0.6072, 0.8844, 0.1453], ["O", 0.536, 0.161, 0.6977], ["Ba", 0.6375, 0.7089, 0.4382], ["O", 0.8413, 0.0097, 0.8372], ["Mg", 0.0754, 0.2859, 0.0288], ["O", 0.6856, 0.3185, 0.1744], ["O", 0.422, 0.7201, 0.4726], ["Ba", 0.2637, 0.9585, 0.7596], ["O", 0.6825, 0.2341, 0.9097], ["Mg", 0.5802, 0.2711, 0.7955], ["O", 0.2555, 0.1657, 0.7516], ["Mg", 0.2863, 0.3009, 0.1586], ["Ba", 0.9312, 0.6362, 0.9233], ["Mg", 0.7177, 0.7486, 0.703], ["O", 0.5505, 0.9165, 0.4475], ["Mg", 0.4502, 0.717, 0.6332], ["O", 0.2156, 0.7399, 0.231], ["Ba", 0.3873, 0.6163, 0.0552], ["O", 0.0397, 0.5304, 0.584], ["O", 0.8673, 0.454, 0.8405], ["Ba", 0.793, 0.4885, 0.659], ["O", 0.5998, 0.6625, 0.6609], ["O", 0.1909, 0.2026, 0.0977], ["Mg", 0.4668, 0.0214, 0.3563], ["O", 0.3388, 0.6394, 0.6881], ["Mg", 0.3059, 0.412, 0.4217], ["O", 0.5351, 0.4806, 0.9976], ["O", 0.2966, 0.5418, 0.8915], ["O", 0.0022, 0.2168, 0.8978], ["O", 0.4166, 0.0279, 0.874], ["Ba", 0.8266, 0.1835, 0.782], ["O", 0.1579, 0.9786, 0.1352], ["O", 0.4325, 0.2483, 0.1018], ["O", 0.6398, 0.375, 0.7037], ["Mg", 0.8749, 0.7254, 0.5449], ["O", 0.1088, 0.3976, 0.9259], ["Ba", 0.4044, 0.7974, 0.2594], ["Ba", 0.7405, 0.951, 0.396], ["Ba", 0.1401, 0.9027, 0.3374], ["Mg", 0.8259, 0.8823, 0.1379], ["O", 0.3262, 0.9572, 0.4019], ["O", 0.5258, 0.7737, 0.0826], ["Ba", 0.5931, 0.9741, 0.6694], ["Mg", 0.0825, 0.3861, 0.5691], ["O", 0.4224, 0.8681, 0.6591], ["Ba", 0.488, 0.8398, 0.8937], ["O", 0.0345, 0.3012, 0.688], ["Ba", 0.4943, 0.514, 0.7758], ["O", 0.9957, 0.3633, 0.4347], ["O", 0.4983, 0.9824, 0.205], ["O", 0.4571, 0.1608, 0.4108], ["Ba", 0.9203, 0.7047, 0.2685], ["Mg", 0.1104, 0.1197, 0.1933], ["O", 0.525, 0.6076, 0.2783], ["Ba", 0.7324, 0.4003, 0.9901], ["O", 0.6802, 0.8417, 0.8206], ["O", 0.0218, 0.3594, 0.1644], ["Mg", 0.9353, 0.0575, 0.2883], ["O", 0.9026, 0.8354, 0.0026], ["O", 0.4326, 0.3093, 0.8457], ["Mg", 0.002, 0.5051, 0.1466], ["O", 0.2921, 0.786, 0.9128], ["Mg", 0.2484, 0.6705, 0.818], ["Mg", 0.0166, 0.6493, 0.6767], ["Mg", 0.4056, 0.1608, 0.7971], ["O", 0.4606, 0.433, 0.4433], ["Ba", 0.9625, 0.888, 0.7191], ["Mg", 0.7715, 0.9087, 0.9217], ["Ba", 0.2696, 0.17, 0.4607], ["O", 0.0228, 0.7579, 0.5542], ["O", 0.2351, 0.3641, 0.5503], ["O", 0.8431, 0.6183, 0.4392], ["Mg", 0.4144, 0.8751, 0.5014], ["O", 0.7232, 0.8024, 0.2318], ["O", 0.3123, 0.4353, 0.095], ["Mg", 0.4282, 0.3654, 0.9951]]}, "run_times": ["r²SCAN and HSE06 on the channel's crystal in our DFT code (4 atoms): 11 s on 16 vCPUs (Intel Xeon).", "melt, quench and vibrations of the glass with PET-MAD, 6 runs (108 atoms): 1,715 to 1,792 s each on 4 vCPUs (AMD EPYC).", "r²SCAN relaxation of the glass in our DFT code, 6 runs (108 atoms): 270 to 748 s each on 16 vCPUs (AMD EPYC, Intel Xeon).", "levels of the glass in our DFT code, once with HSE06 and twice with dielectric-dependent PBE0, 6 runs (108 atoms): 452 to 704 s each on 16 vCPUs (AMD EPYC, Intel Xeon).", "melt and quench of the insulator on the channel with PET-MAD, 10 runs (289 atoms): 1,244 to 2,192 s each on 16 vCPUs (AMD EPYC).", "r²SCAN relaxation of the stack in our DFT code, 10 runs (379 atoms): 431 to 1,512 s each on 16 vCPUs (AMD EPYC, Intel Xeon)."]}